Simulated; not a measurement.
{"formula": "Rb5TaS4F2", "space_group": "Amm2", "property": "spin–orbit splittings at the band edges", "method": {"name": "r²SCAN with spin–orbit coupling", "program": "dft", "known_error": "In our tests on 11 semiconductors with no atom heavier than tellurium, r²SCAN's split-off energies were typically 5% under the measured ones (in Carrier and Wei, arXiv:cond-mat/0403409), while its gaps are usually too narrow, and its spin splittings have had only one test against measurement (Sakano et al., arXiv:1205.3005)."}, "notes": ["The bands, and so the gap, were made self-consistent with spin–orbit coupling, with no atom moved.", "Coordinates of k are in the reciprocal axes of the conventional cell.", "The remaining notes are on the crystal's structure and ground state.", "The gap in r²SCAN+rVV10 is typically 20 to 30% too narrow, by our tests."], "structure": {"cell": {"a": 8.475, "b": 12.15, "c": 7.314}, "sites": [["Rb", "2a", 0, 0, 0], ["Rb", "8f", 0.2251, 0.2039, 0.3928], ["Ta", "2b", 0.5, 0, 0.8832], ["S", "4c", 0.2793, 0, 0.7039], ["S", "4e", 0.5, 0.1481, 0.0726], ["F", "4d", 0, 0.2054, 0.1263]], "relaxed_in": "r²SCAN+rVV10", "starting_structure": "a calculated one from the Alexandria database"}, "values": {"r²SCAN_gap_without_the_coupling_eV": 3.38, "r²SCAN_gap_with_the_coupling_eV": 3.36, "valence_top_at": "zone-boundary point k = (0.5, 1, 0)", "conduction_bottom_at": "near k = (0.5, 0.94, 0.01)", "valence_spin_splitting_meV": 0, "valence_spin_splitting_coefficient_α_eV_Å": "under 0.05", "conduction_spin_splitting_meV": 5, "conduction_spin_splitting_coefficient_α_eV_Å": 0.08}, "ground_state": {"method": "r²SCAN+rVV10", "program": "dft", "energy_above_hull_meV_per_atom": 67, "magnetic_order": "none"}, "notes_on_the_results": {"notes": ["Without the coupling, the valence edge at the zone-boundary point k = (0.5, 1, 0) has three levels within 243 meV. With it, the second pair of levels there lies 218 meV lower than the first, and the third 248 meV lower. The closest fit to one threefold level has a split-off energy of 29 meV. That doesn't count as a value, since unrelated levels can fit so small an energy by chance.", "Without the coupling, the conduction edge isn't a threefold level that lies clear of the other bands, so it gets no split-off energy.", "Spins at the valence edge: the band's two branches lie within 1 meV of each other. Near the zone-boundary point k = (0.5, 1, 0) they have no splitting that is linear in k, or one with a coefficient under 0.05 eV Å.", "Spins at the conduction edge: the band's two branches lie 4.9 meV apart. The edge lies 0.033 Å⁻¹ from the zone-boundary point k = (0.5, 1, 0), where time reversal makes them meet, and 1.2 meV lower than the band there. Near that point they part by 2αk, with a linear coefficient α of 0.08 eV Å across [0 0 1] and next to nothing along it. The spins turn the opposite way to k as k goes round the point, in Dresselhaus's pattern. Their component along any one axis makes up at most 51% of their squared length, with each direction of k weighted by its splitting squared. Rashba's pattern makes up 0% of the spins' squared length, with the same weights."]}, "run_times": {"this_property": ["r²SCAN single point, 2 runs (12 atoms): 16 s (36 k-points) and 39 s (90 k-points) on 4 vCPUs (Intel Xeon).", "r²SCAN single point with band energies, 2 runs (12 atoms, 36 k-points): 26 s (bands at 9 k-points) and 46 s (bands at 44 k-points) on 4 vCPUs (Intel Xeon).", "r²SCAN+SOC single point with band energies (12 atoms, 36 k-points, with a search for the band edges over many further k-points): 62 s on 16 vCPUs (Intel Xeon).", "Together these used 25 vCPU-minutes."]}}